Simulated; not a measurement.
{"formula": "K2CuSb", "space_group": "Cmcm", "property": "band gap", "method": {"name": "HSE06, without phonons or spin–orbit coupling, but for the values that name the coupling", "program": "dft", "known_error": "In our tests on 80 compounds of Cu or Ag, HSE06 missed the measured gap by 0.35 eV on average, and was usually too narrow."}, "notes": ["The change that spin–orbit coupling makes to the gap is from HSE06 made self-consistent with it.", "Coordinates of k are in the reciprocal axes of the conventional cell."], "values": {"band_gap_eV": 1.76, "gap_type": "indirect", "valence_top_at": "zone-boundary point k = (1, 0, 0)", "conduction_bottom_at": "Γ", "least_direct_gap_eV": 1.97, "least_direct_gap_at": "Γ", "band_gap_with_spin_orbit_eV": 1.75, "least_direct_gap_with_spin_orbit_eV": 1.96}, "structure": {"cell": {"a": 10.451, "b": 7.86, "c": 6.164}, "sites": [["K", "8g", 0.168, 0.3445, 0.25], ["Cu", "4a", 0, 0, 0], ["Sb", "4c", 0, 0.7506, 0.25]], "relaxed_in": "r²SCAN+rVV10", "starting_structure": "a calculated one from the Materials Project"}, "ground_state": {"method": "r²SCAN+rVV10", "program": "dft", "energy_above_hull_meV_per_atom": 30, "band_gap_eV": 1.3, "band_gap_with_spin_orbit_eV": 1.29, "magnetic_order": "none"}, "run_times": {"this_property": ["HSE06 single point with band energies, 2 runs (8 atoms, bands at 1 k-point): 20 s (3×3×3 k-mesh) and 21 s (64 k-points) on 16 vCPUs (AMD EPYC).", "HSE06+SOC single point with band energies (8 atoms, 3×3×3 k-mesh, bands at 1 k-point): 2.4 min on 16 vCPUs (AMD EPYC).", "Together these used 49 vCPU-minutes."]}}